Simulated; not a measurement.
{"series": "cyclo[C(CHC)CHCHCHCH]* → cyclo[C(CHC)CCHCHCH]* + H*, on the clean faces of conductors", "what_changes": "the face", "about": "These values are gathered from the members' own records, and the series may have further members that aren't given here. A pair of members is compared in the methods that have both. The methods disagree on it if two put it in opposite orders, each by more than any stated margin, and it's otherwise too close to tell if one is within that margin. Signs are counted likewise. A percentage is null where the mean size is within the margin. Agreement between methods doesn't show that they're right.", "quantities": [{"quantity": "the reaction's energy, in eV", "methods_and_checks": ["Plane-wave PAW DFT. rev-vdW-DF2 made the structures and vibrations, from starts that learned potentials proposed, and r²SCAN+rVV10, optB88-vdW and RPBE are single points on those structures. optB88-vdW is close kin to rev-vdW-DF2, so their agreement shows little, and RPBE has no dispersion, so it binds large fragments too weakly. A star marks what is adsorbed. Each fragment is alone in its cell on a clean face, where a film that grows is crowded and rough. Energies are electronic, with no zero-point energy unless they say so. Against 9 binding energies of H, O and small molecules on Ru, Rh and Ir, derived from measurements, the mean absolute error was 0.33 eV (29% of the mean size) in rev-vdW-DF2, 0.49 (43%) in r²SCAN+rVV10, 0.33 (29%) in optB88-vdW and 0.29 (25%) in RPBE. In rev-vdW-DF2, all of them were too strong. RPBE's error is mostly that of NH₃ and two alkanes, which it binds too weakly or not at all. In rev-vdW-DF2, 7 differences between them of over 0.2 eV (0.61 on average) were 25% off, and 100% had the right sign. So rev-vdW-DF2 missed our pass mark (0.2 eV and 25%, with differences under 50% off and 85% right in sign). Trends between faces are barely tested. No measured case had a halogen, a precursor or a large ligand, or was on Mo or a compound."], "members": [{"member": "Ir(111)", "rev-vdW-DF2": 0.53, "r²SCAN+rVV10": 0.48, "optB88-vdW": 0.61, "RPBE": 0.58}, {"member": "Ni₂Al₃(10-11)", "rev-vdW-DF2": 0.26, "r²SCAN+rVV10": 0.26, "optB88-vdW": 0.18, "RPBE": 0.2}, {"member": "Ru(0001)", "rev-vdW-DF2": 0.57, "r²SCAN+rVV10": 0.58, "optB88-vdW": 0.67, "RPBE": 0.64}, {"member": "RuAl(100)", "rev-vdW-DF2": 0.42, "r²SCAN+rVV10": 0.62, "optB88-vdW": 0.33, "RPBE": 0.41}], "agreement": {"margin": 0.05, "all methods but RPBE": {"on_each_member's_sign": {"agree": 4, "disagree": 0}, "on_each_pair's_order": {"agree": 3, "disagree": 1, "too_close_to_tell": 2}}, "all methods": {"on_each_member's_sign": {"agree": 4, "disagree": 0}, "on_each_pair's_order": {"agree": 3, "disagree": 1, "too_close_to_tell": 2}}, "r²SCAN+rVV10 against rev-vdW-DF2": {"on_each_member's_sign": {"agree": 4, "disagree": 0}, "on_each_pair's_order": {"agree": 3, "disagree": 1, "too_close_to_tell": 2}, "mean_difference": 0.04, "mean_absolute_difference_as_percent_of_the_mean_size": 14.6, "mean_absolute_difference_in_changes_between_members_as_percent_of_their_mean_size": 73.1}, "optB88-vdW against rev-vdW-DF2": {"on_each_member's_sign": {"agree": 4, "disagree": 0}, "on_each_pair's_order": {"agree": 5, "disagree": 0, "too_close_to_tell": 1}, "mean_difference": 0.0025, "mean_absolute_difference_as_percent_of_the_mean_size": 19.7, "mean_absolute_difference_in_changes_between_members_as_percent_of_their_mean_size": 70.2}, "RPBE against rev-vdW-DF2": {"on_each_member's_sign": {"agree": 4, "disagree": 0}, "on_each_pair's_order": {"agree": 5, "disagree": 0, "too_close_to_tell": 1}, "mean_difference": 0.0125, "mean_absolute_difference_as_percent_of_the_mean_size": 10.7, "mean_absolute_difference_in_changes_between_members_as_percent_of_their_mean_size": 43.3}}}, {"quantity": "the barrier, as the rise from the reactants to the highest of them, the top and the products, in eV", "methods_and_checks": ["Plane-wave PAW DFT. rev-vdW-DF2 made the structures and vibrations, from starts that learned potentials proposed, and r²SCAN+rVV10, optB88-vdW and RPBE are single points on those structures. optB88-vdW is close kin to rev-vdW-DF2, so their agreement shows little, and RPBE has no dispersion, so it binds large fragments too weakly. A star marks what is adsorbed. Each fragment is alone in its cell on a clean face, where a film that grows is crowded and rough. Energies are electronic, with no zero-point energy unless they say so. Against 15 barriers of small molecules on Ru, Rh, Ir and NiAl, derived from measurements (three are those of functionals that match molecular beams, one of them RPBE), the mean absolute error was 0.41 eV (46% of the mean size) in rev-vdW-DF2, 0.50 (55%) in r²SCAN+rVV10, 0.35 (39%) in optB88-vdW and 0.16 (18%) in RPBE. On average rev-vdW-DF2 put the 7 from the gas 0.56 eV (77%) too low, the 5 splittings on the surface 0.29 eV (31%) too low and the 3 recombinations 0.28 eV (22%) too high. In rev-vdW-DF2, 29 differences between them of over 0.2 eV (0.87 on average) were 58% off, and 86% had the right sign. So rev-vdW-DF2 missed our pass mark (0.2 eV and 25%, with differences under 50% off and 85% right in sign). RPBE met it. Trends between faces are barely tested. No measured case had a halogen, a precursor or a large ligand, or was on Mo or a silicide."], "members": [{"member": "Ir(111)", "rev-vdW-DF2": 1.11, "r²SCAN+rVV10": 1.11, "optB88-vdW": 1.22, "RPBE": 1.19}, {"member": "Ni₂Al₃(10-11)", "rev-vdW-DF2": 1.41, "r²SCAN+rVV10": 1.52, "optB88-vdW": 1.38, "RPBE": 1.34}, {"member": "Ru(0001)", "rev-vdW-DF2": 1.23, "r²SCAN+rVV10": 1.31, "optB88-vdW": 1.31, "RPBE": 1.31}, {"member": "RuAl(100)", "note": "The top had the program's warning on its electronic state: density in vacuum.", "rev-vdW-DF2": 1.48, "r²SCAN+rVV10": 1.52, "optB88-vdW": 1.5, "RPBE": 1.41}], "agreement": {"margin": 0.05, "all methods but RPBE": {"on_each_member's_sign": {"agree": 4, "disagree": 0}, "on_each_pair's_order": {"agree": 5, "disagree": 0, "too_close_to_tell": 1}}, "all methods": {"on_each_member's_sign": {"agree": 4, "disagree": 0}, "on_each_pair's_order": {"agree": 4, "disagree": 0, "too_close_to_tell": 2}}, "r²SCAN+rVV10 against rev-vdW-DF2": {"on_each_member's_sign": {"agree": 4, "disagree": 0}, "on_each_pair's_order": {"agree": 5, "disagree": 0, "too_close_to_tell": 1}, "mean_difference": 0.0575, "mean_absolute_difference_as_percent_of_the_mean_size": 4.4, "mean_absolute_difference_in_changes_between_members_as_percent_of_their_mean_size": 28.7}, "optB88-vdW against rev-vdW-DF2": {"on_each_member's_sign": {"agree": 4, "disagree": 0}, "on_each_pair's_order": {"agree": 6, "disagree": 0}, "mean_difference": 0.045, "mean_absolute_difference_as_percent_of_the_mean_size": 4.6, "mean_absolute_difference_in_changes_between_members_as_percent_of_their_mean_size": 37.2}, "RPBE against rev-vdW-DF2": {"on_each_member's_sign": {"agree": 4, "disagree": 0}, "on_each_pair's_order": {"agree": 5, "disagree": 0, "too_close_to_tell": 1}, "mean_difference": 0.005, "mean_absolute_difference_as_percent_of_the_mean_size": 5.7, "mean_absolute_difference_in_changes_between_members_as_percent_of_their_mean_size": 46.5}}}]}